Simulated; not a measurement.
{"formula": "LiCu2BP2O8(OH)2", "space_group": "C2/c", "property": "magnetic ground state among collinear orders", "method": {"name": "r²SCAN", "program": "dft", "known_error": "On insulators without a U in our tests, it told rightly whether a magnet has a net moment or is an antiferromagnet in 124 of 135, missed measured ordered moments by 0.4 μB on average, and gave an order to 9 of 22 that really have none. Its competing phases and elements may have used any of our builds. Put on one zero, their energies agreed within 0.13 meV per atom in nine of ten, but about one magnetic run in fifty ended in another state."}, "notes": ["The moments are spins alone, and a site's is that within a sphere whose radius is about 0.4 of its atom's shortest bond.", "A label such as O3 counts that element's sites, in the structure's order.", "A real form can lie above another if it is made at high pressure or temperature. DFT can also misrank two forms, as r²SCAN puts rutile above anatase, and hcp Co above bcc."], "caution": "Some of these results are doubtful; see the notes after them.", "structure": {"cell": {"a": 15.19, "b": 4.764, "c": 9.623, "beta": 91.19}, "sites": [["Li", "4c", 0.25, 0.25, 0], ["Cu", "8f", 0.149, 0.2069, 0.7303], ["H", "8f", 0.0719, 0.1419, 0.0798], ["B", "4e", 0, 0.2217, 0.25], ["P", "8f", 0.1433, 0.3212, 0.4127], ["O", "8f", 0.0527, 0.4027, 0.3426], ["O", "8f", 0.0543, 0.0404, 0.1621], ["O", "8f", 0.1464, 0.4303, 0.5618], ["O", "8f", 0.156, 0.0021, 0.4066], ["O", "8f", 0.2136, 0.4866, 0.3321]], "relaxed_in": "r²SCAN", "starting_structure": "a measured one from the Crystallography Open Database"}, "values": {"magnetic_order": "ferromagnetic", "kind_of_order_is_decided_in_this_method": true, "net_moment_μB_per_formula_unit": 2.0, "magnetisation_T": 0.13, "site_moments_μB": {"Cu": 0.72, "O3": 0.06, "O4": 0.06, "O5": 0.06}, "list_of_orders": [{"order": "parallel spins", "energy_meV_per_magnetic_atom": 0}, {"order": "spins opposed in none of the Cu–Cu pairs at 3.90 Å, all at 4.55 Å and none at 5.20 Å", "energy_meV_per_magnetic_atom": 0.5}, {"order": "spins opposed in none of the Cu–Cu pairs at 3.90 Å, none at 4.55 Å and all at 5.20 Å", "energy_meV_per_magnetic_atom": 1.3}, {"order": "spins opposed in 1/4 of the Cu–Cu pairs at 3.90 Å, half at 4.55 Å and 1/4 at 5.20 Å", "energy_meV_per_magnetic_atom": 1.4}, {"order": "spins opposed in all of the Cu–Cu pairs at 3.90 Å, none at 4.55 Å and none at 5.20 Å", "energy_meV_per_magnetic_atom": 2.0}]}, "ground_state": {"method": "r²SCAN", "program": "dft", "energy_above_hull_meV_per_atom": 8}, "notes_on_the_results": {"notes": ["By their coarse meshes of k-points, the list's energies can be several meV off.", "The crystal lies 8 meV per atom above another structure of this formula, a measured one (COD 7021321) in space group P2_12_12_1.", "This is the lowest state found from 12 collinear starts. The list's distances and energies, per Cu, are from rougher runs with fewer k-points, on the structure relaxed from parallel spins. With the full k-points, and relaxed only where that promised a gain, the best other state lies 0.5 meV per Cu higher. The list leaves out further states, from +1.6 up.", "Without a U, the gap in r²SCAN of a compound with moments on an open d shell can be several times too narrow."]}}